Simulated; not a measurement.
{"material": "BeO with Mg on 16.7% of the cation sites, stress-free", "series": ["Wurtzites with 8 Mg on cation sites, in a cell of 48 formula units, stress-free: the host changes", "BeO with n Mg on cation sites, in a cell of 48 formula units, stress-free: the number n changes"], "method": "Plane-wave PAW DFT in our DFT code, with static nuclei, in a neutral periodic cell of 48 formula units, Be40Mg8O48. Structures were searched with the learned potential PET-MAD, which also proposed the steps, and relaxed on r²SCAN+rVV10's forces at the k-point (¼, ¼, ¼). Values in r²SCAN, PBEsol and LDA are each relaxed again in that functional, on its own lattice, and HSE06's are single points on the r²SCAN+rVV10 structures. Energies, gaps and charges are taken on four k-points that include Γ, after a search for lower electronic states, which also tries spin in the main method, and in the others if the gap is narrow. A gap is between the last filled and the first empty level there, a defect's included. The smooth cutoff is centred at 570 eV, or 510 eV in HSE06. The cell's size and c/a are free, and it keeps its hexagonal shape. The cations are in one fixed quasi-random arrangement. Coordinations are Hoppe's effective ones, with their weighted bond lengths. The dopants' and vacancies' sites aren't searched again in the reversed state, so it can differ in energy. Uniform reversal is a climbing elastic band on which the columns of atoms along c are held in step. The atoms are otherwise free. A barrier is its top over the starting state. That top wasn't tested for a second unstable direction, so a lower way may lie beside it. The polarisation is half the charge that a reversal moves along c, by Berry phases. Those phases, and the images' and the reversed state's energies, are at (¼, ¼, ¼). The steepest slope is the field along c at which the band's own path would run downhill throughout. Nothing is relaxed in a field, so it only estimates the intrinsic coercive field. Real films switch by nuclei and moving walls, at lower fields. The free path holds no atoms, and its barrier depends on the cell's size. It was searched with PET-MAD, on which its way between the saddles rests. The other methods have only the saddle that is highest in the main one.", "known_errors": ["The checks against measurements give mean differences, for r²SCAN+rVV10 unless another method is named. Our marks were set beforehand. A value's is in brackets, and changes between compositions or stresses have to be within 50% of their size, with 80% going the right way.", "The polarisation, against the remanent one of AlScN, AlBN, AlYN, AlGdN, GaScN and ZnMgO films: 7% off on 15 values (mark 10%); the changes are 37% off; 6 of 6 go the right way. This met our marks.", "The steepest slope of a uniform reversal's energy against its polarisation, in stress-free cells, against alloy films' coercive fields: 4.0 times as large on 9 values (mark 50%). This missed our marks. In clamped AlScN it's 6 times. Films switch by nuclei and moving walls.", "That slope's relative changes, against those of coercive fields: the changes are 39% off; 12 of 14 go the right way. This met our marks.", "Barriers have no measured values. Other dopants weren't checked, nor the effects of vacancies.", "VASP's r²SCAN+rVV10 differs by 1% on 6 barriers (of 228 meV per formula unit on average).", "In undoped crystals, on 24 barriers (of 409 meV per formula unit on average), the differences from the RPA are 3% for r²SCAN+rVV10, 4% for r²SCAN, 8% for PBEsol, 4% for LDA and 2% for HSE06.", "The free path is searched twice, the second time harder, and the lower sound one is kept. ", "Our DFT code warns that the Berry phases' mesh is coarse, but 2×2×4 k-points changed 7 polarisations by 0.2% at most.", "Another quasi-random arrangement of the dopants changed 12 uniform barriers by 4% on average, and 19 meV per formula unit at most."], "starting_state": {"r²SCAN+rVV10": {"a_A": 2.791, "c_A": 4.463, "c_over_a": 1.599, "mean_u": 0.3817, "least_and_most_buckling_of_a_column_A": [0.26, 0.64], "volume_per_cation_site_A3": 15.06, "by_element": {"Be": {"coordination": 3.9, "bond_A": 1.66, "bader_charge_e": 1.76}, "Mg": {"coordination": 4.0, "bond_A": 1.898, "bader_charge_e": 1.73}, "O": {"coordination": 3.7, "bond_A": 1.676, "bader_charge_e": -1.75}}}, "gap_eV": {"r²SCAN+rVV10": 7.09, "HSE06": 8.17}}, "uniform_reversal": {"by the layered hexagonal structure": {"motion": "Each buckled layer flattens, and buckles the other way.", "barrier_meV_per_formula_unit": {"r²SCAN+rVV10": 251.9, "r²SCAN": 238.5, "PBEsol": 248.5, "LDA": 271.5, "HSE06": 236.8}, "polarisation_uC_per_cm2": {"r²SCAN+rVV10": 111.6, "r²SCAN": 111.2, "PBEsol": 111.1, "LDA": 113.5}, "steepest_slope_as_a_field_there_and_back_MV_per_cm": {"r²SCAN+rVV10": [40.4, 40.5], "r²SCAN": [42.2, 42.9], "PBEsol": [40.1, 39.5], "LDA": [42.8, 42.5]}, "reversed_state's_energy_meV_per_formula_unit": {"r²SCAN+rVV10": 0.0, "r²SCAN": -0.1, "PBEsol": 0.1, "LDA": 0.2}, "r²SCAN+rVV10": {"anions'_mean_travel_against_the_cations_A": 1.054, "effective_charge_of_an_anion_over_that_travel_e": -1.99, "images": {"charge_switched_uC_per_cm2": [0.0, 2.5, 11.3, 27.3, 49.1, 77.0, 111.7, 148.6, 177.2, 198.3, 213.5, 221.6, 223.2], "energy_meV_per_formula_unit": [0.0, 5.9, 36.3, 96.4, 168.4, 226.7, 252.0, 223.3, 161.0, 90.1, 32.3, 4.9, 0.0], "largest_force_left_eV_per_A": 0.07}}, "top": {"r²SCAN+rVV10": {"a_A": 2.806, "c_A": 4.813, "c_over_a": 1.715, "mean_u": 0.5, "least_and_most_buckling_of_a_column_A": [-0.02, 0.03], "volume_per_cation_site_A3": 16.41, "by_element": {"Be": {"coordination": 3.0, "bond_A": 1.583, "bader_charge_e": 1.76}, "Mg": {"coordination": 4.0, "bond_A": 1.915, "bader_charge_e": 1.74}, "O": {"coordination": 2.7, "bond_A": 1.593, "bader_charge_e": -1.76}}}, "gap_eV": {"r²SCAN+rVV10": 5.97, "HSE06": 6.99}}}}, "lowest_free_path_found": {"search": "PET-MAD relaxed 10 paths, towards 1 reversed state. The one that was kept, by its r²SCAN+rVV10 top, began as the route by the layered hexagonal structure, taken by single columns. It has 19 high summits in PET-MAD, of which r²SCAN+rVV10 refined 1.", "barrier_meV_per_formula_unit": {"r²SCAN+rVV10": 43.0, "r²SCAN": 38.9, "PBEsol": 40.8, "LDA": 46.9, "HSE06": 35.4}, "r²SCAN+rVV10": {"barrier_eV_per_cell": 2.06, "barrier_over_the_lowest_uniform_one": 0.17, "columns_at_the_top": {"under a fifth of the way": 15, "on their way": 2, "over four fifths of the way": 7}}, "top": {"r²SCAN+rVV10": {"a_A": 2.794, "c_A": 4.563, "c_over_a": 1.633, "mean_u": 0.4562, "least_and_most_buckling_of_a_column_A": [-0.62, 0.65], "volume_per_cation_site_A3": 15.42, "by_element": {"Be": {"coordination": 3.9, "bond_A": 1.651, "bader_charge_e": 1.76}, "Mg": {"coordination": 4.0, "bond_A": 1.909, "bader_charge_e": 1.73}, "O": {"coordination": 3.6, "bond_A": 1.665, "bader_charge_e": -1.75}}}, "gap_eV": {"r²SCAN+rVV10": 6.51, "HSE06": 7.58}}}, "changes": {"from": "BeO, stress-free", "the barrier to uniform reversal by the layered hexagonal structure, in meV per formula unit": {"r²SCAN+rVV10": -50.9, "r²SCAN": -34.5, "PBEsol": -49.0, "HSE06": -49.9, "methods_agree_on_the_sign": "yes among these, but there is no value in LDA", "note": "The other case's record lists a doubt on this."}, "the barrier on the lowest free path found, in meV per formula unit": {"r²SCAN+rVV10": -19.3, "r²SCAN": -20.0, "PBEsol": -19.4, "LDA": -19.3, "HSE06": -21.2, "methods_agree_on_the_sign": "yes"}, "the polarisation that reverses by the layered hexagonal structure, in μC/cm²": {"r²SCAN+rVV10": -12.8, "r²SCAN": -12.8, "PBEsol": -12.7, "LDA": -13.0, "methods_agree_on_the_sign": "yes"}}, "r²SCAN+rVV10_structure_at_the_top_by_the_layered_hexagonal_structure": {"cell_A": [[8.418, 0.0, 0.0], [0.0, 9.721, 0.0], [0.0, 0.0, 9.626]], "fractional_positions": {"Be": "0.0051 0.0089 0.9609; 0.1690 0.2507 0.9535; 0.0004 0.1596 0.2146; 0.1703 0.4055 0.2309; 0.9846 0.9932 0.4798; 0.1506 0.2469 0.4890; 0.9937 0.1713 0.7282; 0.1557 0.4129 0.7107; 0.0094 0.4972 0.9748; 0.1694 0.7574 0.9649; 0.0124 0.6784 0.1741; 0.1637 0.9279 0.1984; 0.9867 0.4995 0.4690; 0.1439 0.7505 0.4707; 0.9956 0.6693 0.7654; 0.1580 0.9234 0.7424; 0.3282 0.0042 0.9646; 0.4964 0.2562 0.9470; 0.3269 0.1687 0.2307; 0.4958 0.3895 0.2297; 0.5118 0.2445 0.4986; 0.3301 0.1597 0.7113; 0.3307 0.4978 0.9623; 0.4884 0.7472 0.9946; 0.4939 0.9288 0.2207; 0.5068 0.7570 0.4418; 0.5120 0.9192 0.7163; 0.8357 0.2600 0.9768; 0.6647 0.1576 0.2111; 0.6767 0.9959 0.4697; 0.8325 0.2425 0.4645; 0.6747 0.1645 0.7315; 0.8430 0.4250 0.7264; 0.6631 0.5008 0.9875; 0.8359 0.7485 0.9870; 0.8444 0.9214 0.1841; 0.6750 0.4956 0.4548; 0.8345 0.7489 0.4555; 0.6863 0.6789 0.7242; 0.8401 0.9175 0.7551", "Mg": "0.3247 0.9993 0.4734; 0.5148 0.4176 0.7201; 0.3129 0.6555 0.2376; 0.3301 0.4825 0.4781; 0.3327 0.6818 0.6973; 0.6585 0.0036 0.9699; 0.8481 0.4131 0.2153; 0.6672 0.6681 0.2160", "O": "0.0030 0.0036 0.2043; 0.1596 0.2453 0.2195; 0.9937 0.1566 0.4796; 0.1270 0.4030 0.4775; 0.9956 0.0086 0.7365; 0.1627 0.2462 0.7228; 0.9986 0.1748 0.9636; 0.1727 0.4138 0.9652; 0.0399 0.5187 0.2069; 0.1563 0.7734 0.1791; 0.9913 0.6604 0.4690; 0.1327 0.9042 0.4803; 0.0030 0.5027 0.7368; 0.1461 0.7641 0.7565; 0.0006 0.6627 0.9705; 0.1670 0.9297 0.9608; 0.3260 0.0071 0.2354; 0.4983 0.2322 0.2232; 0.3304 0.1956 0.4835; 0.5358 0.4049 0.4986; 0.3321 0.9930 0.7040; 0.5018 0.2233 0.7210; 0.3350 0.1675 0.9589; 0.4959 0.4218 0.9459; 0.3379 0.4632 0.2564; 0.4868 0.7732 0.2284; 0.3242 0.6879 0.4633; 0.5238 0.9133 0.4659; 0.3116 0.4906 0.6886; 0.5325 0.7618 0.7078; 0.3315 0.6584 0.9741; 0.4687 0.9041 0.9711; 0.6657 0.9962 0.1921; 0.8324 0.2219 0.2210; 0.6710 0.1576 0.4779; 0.8326 0.4120 0.4463; 0.6747 0.0015 0.7470; 0.8320 0.2599 0.7203; 0.6670 0.1972 0.9650; 0.8398 0.4230 0.9948; 0.6390 0.4788 0.2073; 0.8574 0.7610 0.1986; 0.6694 0.6612 0.4422; 0.8292 0.9099 0.4669; 0.7000 0.5213 0.7343; 0.8416 0.7577 0.7433; 0.6617 0.6696 0.9966; 0.8558 0.9108 0.9727"}}, "run_times": ["one route's r²SCAN+rVV10 relaxations and elastic bands in our DFT code, with starts and steps from PET-MAD (96 atoms): 727 s on 8 vCPUs (AMD EPYC 9755).", "a search for paths with PET-MAD, and its r²SCAN+rVV10 saddles in our DFT code, 2 runs (96 atoms): 2,415 to 6,845 s each on 16 vCPUs (AMD EPYC 9755, Intel Xeon 6975P-C).", "r²SCAN+rVV10 single points in our DFT code, with a search for lower electronic states and Bader charges (96 atoms): 300 s on 8 vCPUs (AMD EPYC 9755).", "the phases, bands and saddle relaxed again in r²SCAN, in our DFT code, with steps from PET-MAD (96 atoms): 858 s on 8 vCPUs (AMD EPYC 9755).", "r²SCAN single points in our DFT code, with a search for lower electronic states (96 atoms): 70 s on 8 vCPUs (AMD EPYC 9755).", "the phases, bands and saddle relaxed again in PBEsol, in our DFT code, with steps from PET-MAD (96 atoms): 307 s on 8 vCPUs (AMD EPYC 9755).", "PBEsol single points in our DFT code, with a search for lower electronic states (96 atoms): 43 s on 8 vCPUs (AMD EPYC 9755).", "the phases, bands and saddle relaxed again in LDA, in our DFT code, with steps from PET-MAD (96 atoms): 507 s on 8 vCPUs (AMD EPYC 9755).", "LDA single points in our DFT code, with a search for lower electronic states (96 atoms): 37 s on 8 vCPUs (AMD EPYC 9755).", "HSE06 single points in our DFT code, with a search for lower electronic states (96 atoms): 24 s on one H100.", "r²SCAN+rVV10 single points in our DFT code, with a search for lower electronic states and Berry phases (96 atoms): 115 s on 8 vCPUs (AMD EPYC 9755).", "r²SCAN single points in our DFT code, with a search for lower electronic states and Berry phases (96 atoms): 153 s on 8 vCPUs (AMD EPYC 9755).", "PBEsol single points in our DFT code, with a search for lower electronic states and Berry phases (96 atoms): 80 s on 8 vCPUs (AMD EPYC 9755).", "LDA single points in our DFT code, with a search for lower electronic states and Berry phases (96 atoms): 68 s on 8 vCPUs (AMD EPYC 9755)."]}